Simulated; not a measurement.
{"formula": "EuCoGe3", "space_group": "I4mm", "property": "orbital make-up of the electronic states", "method": {"name": "r²SCAN, with Löwdin's projections of the states", "program": "our DFT code", "known_error": "In our tests on 61 crystals, our DFT code and VASP agreed within 0.05 eV on a centre and 1 point on a share nine times in ten, but another choice of orbitals often changes a share by 10 to 60% of itself, and typically moves a centre by 0.1 eV, or by 0.3 for an early metal's d and 0.7 for a metal's p."}, "notes": ["Our DFT code projects the states on free atoms' orbitals, made orthogonal by Löwdin's method, and our own script averages over energy, so counts and shares are approximate.", "A shell's centre is the mean energy of the middle 80% of its filled states, over all its element's atoms, and its marks are the means around their 10% and 90% points. Its count includes its share of the bonds, so a formally empty shell has one too.", "Energies are from the Fermi level, and states are counted down to −12 eV, or −17 for Eu 5d, Ge 4s and Ge 4p. A shell may have gaps between its marks, so its centre is a mean and needn't be a level. Weight in a distant band can pull a mark far out, and the centre too.", "Densities of states are of both spins, and are converged to about 5%, except beside narrow peaks and in dips. Those at the Fermi level are averaged over about 0.1 eV, so beside a steep edge they take in its tail.", "The rest of the states lies in shells that aren't named, such as most elements' outer s, or in no orbital, as between the atoms. Most metals' empty p shells aren't projected on, so their neighbours' counts and shares take in part of that weight.", "The d shell of Eu is wide enough to take in part of the neighbours' states, so its weight in the filled states and at the Fermi level can be too high.", "These states are calculated without spin–orbit coupling, which would split Eu 4f.", "The remaining notes are on the crystal's structure and ground state.", "r²SCAN puts Eu's filled 4f levels too high, which narrows the gap of a compound of divalent Eu or closes it, and its volume can be 5% too small. It also binds trivalent Eu too weakly, by about 0.6 eV for each Eu atom beyond its usual error, in our test against measurement.", "r²SCAN can choose the wrong magnetic order in a metal."], "values": {"filled_shells": {"Eu 5d": {"electrons_per_atom": 2.0, "centre_eV": -3.72, "lower_mark_eV": -9.6, "upper_mark_eV": -0.6}, "Eu 4f": {"electrons_per_atom": 6.8, "centre_eV": -0.42, "lower_mark_eV": -0.7, "upper_mark_eV": -0.3}, "Co 3d": {"electrons_per_atom": 8.0, "centre_eV": -1.74, "lower_mark_eV": -3.4, "upper_mark_eV": -0.7}, "Ge 4s": {"electrons_per_atom": 1.4, "centre_eV": -8.47, "lower_mark_eV": -11.3, "upper_mark_eV": -3.8}, "Ge 4p": {"electrons_per_atom": 2.6, "centre_eV": -3.29, "lower_mark_eV": -7.9, "upper_mark_eV": -0.9}}, "states_at_the_fermi_level_per_eV_per_atom": 0.52, "mean_states_per_eV_per_atom_in_ranges_from_the_fermi_level": {"−1.5 to 0 eV": 1.6, "−0.3 to 0 eV": 1.08, "0 to 0.3 eV": 0.41, "0 to 1.5 eV": 0.31}, "shares_at_the_fermi_level_percent": {"Eu 4f": 35, "Co 3d": 26, "Ge 4p": 22, "Eu 5d": 8, "Ge 4s": 5, "the rest": 3}, "states_at_the_fermi_level_per_eV_per_atom_of_its_element": {"Eu 5d": 0.21, "Eu 4f": 0.9, "Co 3d": 0.68, "Ge 4s": 0.044, "Ge 4p": 0.19}}, "structure": {"cell": {"a": 4.288, "c": 9.834}, "sites": [["Eu", "2a", 0, 0, 0], ["Co", "2a", 0, 0, 0.339], ["Ge", "2a", 0, 0, 0.5691], ["Ge", "4b", 0, 0.5, 0.2457]], "relaxed_in": "r²SCAN", "starting_structure": "a calculated one from the Materials Project"}, "ground_state": {"method": "r²SCAN", "program": "our DFT code", "energy_above_hull_meV_per_atom": 0, "magnetic_order": "antiferromagnetic"}, "notes_on_the_results": {"notes": ["Within 1.5 eV of the Fermi level the density of states, per eV and atom and averaged over about 0.1 eV, is highest (4.51) at −0.45 eV. It stays above half of that from −0.58 to −0.28 eV. Within 1.5 eV of the Fermi level it is lowest (0.20) at +1.30 eV."]}, "run_times": {"this_property": ["Our DFT code, r²SCAN single point with density of states (10 atoms, 9×9×9 k-mesh, 17×17×17 k-mesh for the density of states, spin-polarised): 7.8 min on 16 vCPUs (AMD EPYC)."]}}